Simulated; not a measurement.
{"formula": "CsLa2CuS4", "space_group": "Cmcm", "property": "spin–orbit splittings at the band edges", "method": {"name": "r²SCAN with spin–orbit coupling", "program": "dft", "known_error": "In our tests on 11 semiconductors with no atom heavier than tellurium, r²SCAN's split-off energies were typically 5% under the measured ones (in Carrier and Wei, arXiv:cond-mat/0403409), while its gaps are usually too narrow, and its spin splittings have had only one test against measurement (Sakano et al., arXiv:1205.3005)."}, "notes": ["The bands, and so the gap, were made self-consistent with spin–orbit coupling, with no atom moved.", "The crystal has an inversion, which with time reversal keeps every level twofold, so no band's spins are split.", "Coordinates of k are in the reciprocal axes of the conventional cell.", "The remaining notes are on the crystal's structure and ground state.", "r²SCAN+rVV10 puts Cu's and Ag's filled d levels too high, so such a compound's gap is typically 0.6 to 1.1 eV too narrow, and can close."], "values": {"r²SCAN_gap_without_the_coupling_eV": 1.25, "r²SCAN_gap_with_the_coupling_eV": 1.24, "valence_top_at": "near k = (0, 1, 0.33)", "conduction_bottom_at": "zone-boundary point k = (0, 1, 0)", "valence_spin_splitting_meV": 0, "valence_spin_splitting_coefficient_α_eV_Å": 0, "conduction_spin_splitting_meV": 0, "conduction_spin_splitting_coefficient_α_eV_Å": 0}, "structure": {"cell": {"a": 4.165, "b": 14.574, "c": 14.174}, "sites": [["Cs", "4c", 0, 0.1023, 0.25], ["La", "8f", 0, 0.3655, 0.0592], ["Cu", "4c", 0, 0.8306, 0.25], ["S", "4a", 0, 0, 0], ["S", "4c", 0, 0.415, 0.25], ["S", "8f", 0, 0.2575, 0.6124]], "relaxed_in": "r²SCAN+rVV10", "starting_structure": "a calculated one, made by putting other elements into a structure from the Materials Project or the Crystallography Open Database and relaxing it with the learned potential PET-OMat"}, "ground_state": {"method": "r²SCAN+rVV10", "program": "dft", "energy_above_hull_meV_per_atom": 0, "magnetic_order": "none"}, "notes_on_the_results": {"notes": ["Without the coupling, neither edge is a threefold level that lies clear of the other bands, so no split-off energy is given."]}, "run_times": {"this_property": ["r²SCAN single point, 2 runs (16 atoms): 11 s (24 k-points) and 26 s (96 k-points) on 4 vCPUs (AMD EPYC).", "r²SCAN single point with band energies (16 atoms, 24 k-points, bands at 60 k-points): 14 s on 16 vCPUs (AMD EPYC).", "r²SCAN single point with band energies, 2 runs (16 atoms, 24 k-points): 24 s (bands at 9 k-points) and 33 s (bands at 20 k-points) on 4 vCPUs (AMD EPYC).", "r²SCAN+SOC single point with band energies (16 atoms, 24 k-points, with a search for the band edges over many further k-points): 16 s on 16 vCPUs (AMD EPYC).", "Together these used 14 vCPU-minutes."]}}